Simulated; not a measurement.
{"formula": "SrNi9P5", "space_group": "P6_3/mmc", "property": "relaxed structure and formation energy", "method": {"name": "r²SCAN", "program": "dft", "known_error": "On compounds other than oxides and halides in our tests, it missed measured formation enthalpies by 0.06 eV per atom and volumes by 1.6% on average. Its competing phases and elements may have used any of our builds. Put on one zero, their energies agreed within 0.13 meV per atom in nine of ten, but about one magnetic run in fifty ended in another state."}, "notes": ["A learned potential took the relaxation's first steps, and DFT finished it. No distortion of lower symmetry was looked for, except any that an order of spins or orbitals brings, so the crystal may be unstable against one.", "The hull is built from a list of measured and predicted phases of these elements, in the same method. Most of those were relaxed by a learned potential and then loosely by DFT, which in a few left the potential's cell as it was.", "In our tests the cohesive energies of 22 transition metals missed by 0.4 eV per atom on average, and a compound carries its elements' errors in proportion.", "The states at the Fermi level are averaged over about 0.1 eV.", "A label such as Ni1 counts that element's sites, in the structure's order.", "The formation energy is relative to fcc Sr (ferromagnetic in r²SCAN, unlike the real metal; the moments lower that metal by about 8 meV per Sr atom), ferromagnetic fcc Ni and black P (measured enthalpies usually start from red P or else from white P, which lies higher).", "Our list of phases has no other structure of this formula, so none was compared."], "structure": {"cell": {"a": 6.458, "c": 10.688}, "sites": [["Sr", "2a", 0, 0, 0], ["Ni", "6h", 0.2029, 0.4058, 0.25], ["Ni", "12k", 0.4642, 0.9284, 0.6077], ["P", "4f", "1/3", "2/3", 0.0611], ["P", "6h", 0.8263, 0.6526, 0.25]], "relaxed_in": "r²SCAN", "before_relaxation": {"source": "a calculated one from the Materials Project", "space_group": "P6_3/mmc", "cell": {"a": 6.454, "c": 10.697}, "sites": [["Sr", "2a", 0, 0, 0], ["Ni", "6h", 0.2029, 0.4058, 0.25], ["Ni", "12k", 0.4643, 0.9286, 0.6075], ["P", "4f", "1/3", "2/3", 0.0611], ["P", "6h", 0.826, 0.652, 0.25]]}}, "values": {"formation_energy_eV_per_atom": -0.701, "energy_above_hull_meV_per_atom": 0, "cohesive_energy_eV_per_atom": 4.74, "band_gap_eV": 0.0, "states_at_fermi_level_per_eV_per_atom": 0.54, "unenhanced_sommerfeld_coefficient_mJ_per_K2_per_mol_of_atoms": 1.28, "density_g_per_cm3": 6.63, "volume_Å3_per_atom": 12.87, "magnetic_order": "none", "dimensions_of_bonding": 3, "is_polar": false, "nearest_neighbours_Å": {"Ni–P": 2.13, "Sr–P": 3.3}, "neighbours": {"Sr": "6 P at 3.30 Å [6 more P at 3.78 Å]", "Ni1": "4 P (2 at 2.13 and 2 at 2.49 Å, the nearest two 105° apart) and 6 Ni (4 at 2.50 and 2 at 2.53 Å) [NiP₄ tetrahedron, uneven bonds, angles 105 to 111°]", "Ni2": "4 P (2 at 2.24 and 2 at 2.32 Å) and 5 Ni (1 at 2.44, 2 at 2.50 and 2 at 2.53 Å)", "P1": "9 Ni (6 at 2.32 and 3 at 2.49 Å)", "P2": "6 Ni (2 at 2.13 and 4 at 2.24 Å) and 2 Sr at 3.30 Å"}, "shortest_distances_of_other_pairs_Å": {"Sr–Ni": 3.45}, "lowest_mixture_of_other_formulas": [{"formula": "SrNi10P6", "space_group": "Cmce", "share_of_atoms": 0.412, "formation_energy_eV_per_atom": -0.672, "structure_is_from": "the Materials Project"}, {"formula": "SrNi5P3", "space_group": "Cmcm", "share_of_atoms": 0.382, "formation_energy_eV_per_atom": -0.764, "structure_is_from": "the Materials Project"}, {"formula": "Ni12P5", "space_group": "I4/m", "share_of_atoms": 0.206, "formation_energy_eV_per_atom": -0.485, "structure_is_from": "the Materials Project"}], "energy_above_that_mixture_meV_per_atom": -33}, "notes_on_the_results": {"notes": ["Through its 6 P, Sr shares faces with 2 Sr, edges with 6 Ni, and corners with 24 Ni. Through its 4 P, Ni1 shares edges with 2 Sr and 6 Ni, and corners with 14 Ni (Ni–P–Ni 113 to 177°). Through its 4 P, Ni2 shares edges with 6 Ni, and corners with 4 Sr and 14 Ni (Ni–P–Ni 113 to 177°).", "The relaxed crystal is itself among the listed phases, one from the Materials Project, and the Materials Project or the COD lists a sample in its space group.", "No lower state came from starting with parallel or opposed spins."]}, "run_times": {"relaxation_and_ground_state": ["r²SCAN single point, 2 runs (30 atoms): 36 s (144 k-points, light settings) and 44 s (48 k-points, spin-polarised) on 4 vCPUs (AMD EPYC).", "r²SCAN single point, 12 runs: from 20 s to 73 s (both of those: 30 atoms, 144 k-points, spin-polarised, light settings) on 16 vCPUs (AMD EPYC), summing to 7.1 min.", "r²SCAN relaxation (30 atoms, 144 k-points, 7 steps): 28 s on 16 vCPUs (AMD EPYC).", "r²SCAN single point with band energies (30 atoms, 144 k-points, bands at 64 k-points): 27 s on 16 vCPUs (AMD EPYC).", "Together these used 2.2 vCPU-hours."]}}